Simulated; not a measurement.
{"formula": "W2MoS6", "space_group": "P-6m2", "property": "second-order optical susceptibility", "method": {"name": "r²SCAN perturbation theory to third order, for the electrons at low frequency with the ions held, on the structure from r²SCAN+rVV10", "program": "The DFT code, with our own scripts for the figures over directions", "known_error": "In our tests on CdTe, ZnGeP₂, GaAs and ZnO, whose gaps in r²SCAN are under 1.5 eV, the largest entries were 1.2, 1.2, 1.35 and 3.2 times those measured with infrared light (ZnO's by Zu et al., arXiv:2304.14532), and a smaller entry was far rougher."}, "notes": ["The response has local fields but no excitons, and keeps r²SCAN's own gap, which is about 1.3 eV on its k-mesh, though a mesh can miss the band edges.", "d is half of χ⁽²⁾, in Voigt's notation with x along a and z along c. Symmetry, and Kleinman's at low frequency, gives the entries that aren't listed, and all change sign in the inverted crystal.", "A powder's d is Kurtz and Perry's root mean square over orientations, which ignores phase matching. The largest d is a size, without its sign.", "Miller's ratio is the powder's d over the cube of the mean linear susceptibility.", "A direction in square brackets is a lattice vector's.", "The values leave out spin–orbit coupling."], "caution": "The crystal's structure or ground state is in some doubt; see the notes after the results.", "structure": {"cell": {"a": 3.17, "c": 19.293}, "sites": [["W", "2g", 0, 0, 0.3231], ["Mo", "1c", "1/3", "2/3", 0], ["S", "2g", 0, 0, 0.0807], ["S", "2h", "1/3", "2/3", 0.2421], ["S", "2h", "1/3", "2/3", 0.404]], "relaxed_in": "r²SCAN+rVV10", "starting_structure": "a calculated one from the Alexandria database"}, "values": {"powder_d_pm_per_V": 8.82, "largest_d_with_pump_and_harmonic_polarised_alike_pm_per_V": 12.8, "light_polarised_for_that_d": "along [1 −1 0]", "d_pm_per_V": {"d22": -12.8}, "refractive_indices_for_light_polarised": {"across c": 3.647, "along c": 2.21}, "miller_ratio_pm_per_V": 0.01}, "ground_state": {"method": "r²SCAN+rVV10", "program": "dft", "energy_above_hull_meV_per_atom": 8, "magnetic_order": "none"}, "notes_on_the_results": {"notes": ["The remaining notes are on the crystal's structure and ground state.", "In a separate calculation of its elastic constants at 0 K, a strain lowered the structure's energy, so it came out mechanically unstable. These values are for it undistorted.", "The crystal's relaxation moved far from the starting structure.", "At its size, the gap in r²SCAN+rVV10 is typically 20 to 40% too narrow, by our tests, and can be under half the real one."]}, "run_times": {"this_property": ["r²SCAN DFPT Raman tensors and χ⁽²⁾ with their ground state (9 atoms, 98 k-points, 288-point k-mesh for the density and further k-points of its own for the field's response): 44 s on 16 vCPUs (AMD EPYC)."]}}